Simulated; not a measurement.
{"material": "amorphous Hf₆₁Al₃₉ oxide", "family": "amorphous high-κ oxides", "design": {"base": "Hf", "second": "Al", "second_percent": 39, "third": null, "third_percent": 0, "fourth": null, "fourth_percent": 0, "nitrogen": 0}, "nominal_atomic_percent": {"Al": 13.9, "Hf": 21.75, "O": 64.35}, "method": "One cell of this glass, which learned potentials quenched from the melt and DFT then relaxed. One cell's values scatter about the glass's. Springs kept the hot anions from pairing. So fast a quench leaves more disorder than a real glass has, and the composition may really crystallise or unmix. VASP then calculated the cells in r²SCAN+rVV10 at one k-point, without spin. A cell counts as relaxed if no force is over 0.15 eV/Å. A learned potential proposes how the ions follow a strain or a field, and directions in which it slides are pinned. That can leave one cell's modulus a fifth too high. The moduli are Voigt's averages, an upper bound. Neighbours are counted within 1.32 times the cation's usual distance to its three nearest anions, and their means are over the cations. The mean bond length averages each kind of bond's median. The formation energy is from the elements' crystals and molecules, whose runs had their own cutoff and k-meshes, with no correction. The electrons' responses are plain r²SCAN's. The spectrum is of independent electrons on a finer mesh, with the empty bands raised by HSE06's shift. Tauc's line is fitted where α is 30,000 to 200,000 per cm, and no gap is given where it ends well below the cells' lowest transitions. The index is at 633 nm, from ε∞ in a finite field, with that spectrum's dispersion.", "check_against_measurements": {"summary": "Against measurements on dense films and bulk glasses of oxides and oxynitrides, this method's mean error, and its root-mean-square error in a change, were: density 1% low and 5% (45 cases); Young's modulus 18% low and 21% (29 cases); index 1% high and 3% (34 cases); dielectric constant κ 3% low and 37% (76 cases); Tauc gap 13% low and 23% (31 cases, and 1 with no value). Over amorphous materials of all sorts, they were 1% high and 2% for 50 bond lengths, and 1% high and 13% for 53 coordination numbers. No formation energy or thermal conductivity was compared.", "properties": {"density": {"bar": "met", "least_change_taken_as_resolved": "12%"}, "Young's modulus": {"bar": "missed, with an error in a change of 21% (23% among films), against a bar of 11% and 64% for predicting no change", "least_change_taken_as_resolved": "26%"}, "refractive index": {"bar": "missed, with an error in a change of 4.1% among films, against a bar of 3.5% and 19% for predicting no change", "least_change_taken_as_resolved": "7%"}, "dielectric constant κ": {"bar": "missed, with an error in a change of 37% (45% among films), against a bar of 15% and 90% for predicting no change", "least_change_taken_as_resolved": "57%"}, "Tauc gap": {"bar": "missed, with an error in a change of 23%, against a bar of 9% and 39% for predicting no change", "least_change_taken_as_resolved": "26%"}, "mean bond length": {"bar": "missed, with an error in a change of 2.7% among films, against a bar of 2% and 22% for predicting no change", "least_change_taken_as_resolved": "4%"}, "mean coordination number": {"bar": "missed, with an error in a change of 13% (15% among films), against a bar of 10% and 69% for predicting no change", "least_change_taken_as_resolved": "17%"}}}, "atoms_in_the_cell": {"Al": 14, "Hf": 22, "O": 65}, "density_g_per_cm3": 7.73, "youngs_modulus_gpa": 162.897, "mean_coordination": 5.806, "mean_bond_length_angstrom": 2.015, "formation_energy_ev_per_atom": -3.553, "bulk_modulus_gpa": 145.575, "shear_modulus_gpa": 62.009, "failures": [], "structure_from_the_learned_potential": {"cubic_cell_side_angstrom": 10.465, "positions_angstrom": {"Al": [[9.513, 2.208, 9.403], [1.261, 2.816, 5.714], [5.781, 6.061, 3.194], [8.167, 0.29, 7.474], [1.486, 3.576, 8.46], [7.767, 4.023, 2.893], [5.611, 1.352, 6.419], [2.786, 10.24, 0.513], [2.688, 5.811, 1.715], [0.031, 9.086, 5.572], [4.213, 8.715, 2.588], [5.298, 9.301, 8.145], [10.409, 0.399, 1.212], [9.357, 0.979, 4.013]], "Hf": [[7.731, 8.957, 2.422], [7.573, 3.486, 5.815], [10.116, 5.259, 0.178], [2.112, 7.672, 9.108], [3.796, 6.519, 6.097], [3.179, 10.352, 5.347], [6.971, 4.247, 0.255], [4.769, 4.283, 8.17], [0.474, 8.263, 2.383], [0.107, 6.069, 7.152], [4.24, 2.727, 1.298], [3.556, 1.372, 8.767], [6.679, 0.992, 0.026], [8.718, 8.344, 9.824], [6.354, 8.981, 5.158], [7.3, 6.255, 7.825], [3.824, 3.656, 4.473], [8.504, 6.461, 4.656], [0.22, 3.571, 2.943], [6.184, 1.215, 3.216], [5.13, 7.404, 0.008], [0.571, 0.061, 8.148]], "O": [[1.736, 3.868, 4.248], [7.581, 0.487, 1.777], [1.914, 7.023, 2.718], [5.268, 0.394, 4.974], [2.075, 6.995, 7.137], [1.156, 4.694, 1.526], [4.112, 8.083, 8.774], [6.836, 7.434, 3.754], [0.889, 4.146, 6.887], [9.462, 9.743, 6.81], [9.543, 1.474, 7.844], [1.387, 9.875, 1.467], [4.233, 2.126, 3.225], [0.07, 3.59, 9.483], [5.538, 5.484, 9.84], [10.279, 2.153, 5.008], [4.487, 8.371, 5.619], [1.73, 1.831, 7.88], [10.205, 1.607, 2.459], [9.382, 4.755, 3.8], [9.395, 9.412, 1.212], [5.434, 2.879, 10.082], [10.302, 7.308, 5.532], [4.861, 2.358, 7.633], [4.128, 0.037, 7.2], [5.652, 2.906, 5.257], [7.916, 2.52, 9.956], [7.366, 1.663, 6.642], [2.76, 1.874, 5.402], [0.304, 8.755, 9.132], [3.084, 3.638, 9.161], [4.451, 5.675, 4.38], [0.073, 0.978, 10.085], [6.876, 5.419, 1.93], [8.796, 5.196, 6.418], [7.859, 10.269, 4.255], [7.054, 8.115, 0.769], [6.443, 3.031, 1.989], [6.997, 4.928, 4.355], [3.972, 9.037, 0.876], [3.556, 4.46, 6.464], [9.131, 7.159, 8.168], [10.431, 9.824, 3.974], [0.91, 5.898, 9.041], [5.257, 0.126, 9.376], [5.763, 9.472, 3.07], [3.037, 9.476, 3.609], [6.588, 9.868, 7.014], [3.009, 6.595, 0.116], [6.609, 7.927, 8.879], [3.722, 4.45, 2.232], [5.23, 6.174, 7.326], [5.201, 0.911, 1.407], [1.503, 9.741, 6.371], [8.994, 4.002, 1.452], [7.386, 7.417, 6.118], [8.056, 10.225, 9.282], [4.697, 7.032, 2.124], [7.971, 2.406, 3.906], [2.417, 10.019, 9.236], [6.789, 4.222, 7.598], [2.93, 1.525, 0.341], [10.196, 7.165, 0.707], [9.181, 7.635, 3.153], [8.248, 5.485, 9.735]]}}, "structure_relaxed_by_dft": {"cubic_cell_side_angstrom": 10.471, "positions_angstrom": {"Al": [[9.521, 2.212, 9.413], [1.268, 2.808, 5.726], [5.788, 6.073, 3.201], [8.171, 0.295, 7.475], [1.492, 3.593, 8.462], [7.764, 4.028, 2.895], [5.608, 1.357, 6.417], [2.782, 10.244, 0.505], [2.663, 5.795, 1.716], [0.039, 9.092, 5.58], [4.229, 8.727, 2.576], [5.299, 9.305, 8.144], [10.407, 0.388, 1.204], [9.366, 0.965, 4.015]], "Hf": [[7.732, 8.953, 2.417], [7.568, 3.495, 5.818], [10.127, 5.252, 0.182], [2.108, 7.686, 9.122], [3.791, 6.529, 6.107], [3.19, 10.353, 5.349], [6.98, 4.252, 0.258], [4.772, 4.287, 8.172], [0.479, 8.262, 2.389], [0.102, 6.075, 7.163], [4.245, 2.73, 1.299], [3.567, 1.377, 8.774], [6.687, 0.992, 0.027], [8.733, 8.346, 9.826], [6.361, 8.992, 5.163], [7.298, 6.264, 7.833], [3.819, 3.664, 4.47], [8.512, 6.468, 4.661], [0.198, 3.556, 2.964], [6.187, 1.223, 3.217], [5.13, 7.403, 0.003], [0.571, 0.072, 8.147]], "O": [[1.734, 3.858, 4.248], [7.588, 0.481, 1.774], [1.899, 6.998, 2.733], [5.269, 0.396, 4.973], [2.069, 7.007, 7.147], [1.149, 4.674, 1.538], [4.109, 8.089, 8.78], [6.84, 7.448, 3.763], [0.885, 4.149, 6.886], [9.471, 9.758, 6.808], [9.542, 1.485, 7.85], [1.382, 9.866, 1.45], [4.233, 2.131, 3.227], [0.077, 3.592, 9.489], [5.551, 5.487, 9.838], [10.293, 2.147, 5.001], [4.493, 8.386, 5.655], [1.733, 1.842, 7.876], [10.208, 1.593, 2.456], [9.376, 4.756, 3.822], [9.397, 9.404, 1.212], [5.442, 2.882, 10.086], [10.303, 7.318, 5.544], [4.868, 2.363, 7.633], [4.137, 0.044, 7.201], [5.652, 2.904, 5.25], [7.931, 2.522, 9.977], [7.364, 1.667, 6.641], [2.776, 1.878, 5.409], [0.303, 8.77, 9.134], [3.091, 3.637, 9.167], [4.464, 5.688, 4.39], [0.078, 0.979, 10.087], [6.877, 5.422, 1.933], [8.794, 5.202, 6.433], [7.867, 10.268, 4.255], [7.058, 8.105, 0.766], [6.439, 3.033, 1.989], [6.995, 4.937, 4.358], [3.976, 9.048, 0.865], [3.55, 4.47, 6.468], [9.133, 7.173, 8.172], [10.435, 9.816, 3.973], [0.91, 5.896, 9.048], [5.265, 0.131, 9.374], [5.772, 9.487, 3.066], [3.046, 9.452, 3.616], [6.595, 9.878, 7.019], [3.005, 6.598, 0.128], [6.603, 7.937, 8.88], [3.724, 4.456, 2.239], [5.223, 6.181, 7.338], [5.205, 0.92, 1.406], [1.51, 9.753, 6.37], [8.998, 4.008, 1.465], [7.382, 7.421, 6.127], [8.064, 10.234, 9.282], [4.715, 7.049, 2.124], [7.979, 2.406, 3.898], [2.416, 10.024, 9.231], [6.788, 4.229, 7.597], [2.941, 1.519, 0.336], [10.232, 7.167, 0.699], [9.186, 7.627, 3.147], [8.261, 5.493, 9.743]]}}, "run_times": ["melt and quench on the learned potential PET-MAD-S 1.6 (with VASP's single points, to correct its pressure), 6 runs (101 atoms): 4,702 to 8,519 s each on 4 vCPUs (AMD EPYC).", "r²SCAN+rVV10 relaxation in VASP, 6 runs (101 atoms): 289 to 581 s each on 16 vCPUs (AMD EPYC).", "r²SCAN response to a field in VASP, 4 runs (101 atoms): 656 to 2,003 s each on 16 vCPUs (AMD EPYC, Intel Xeon).", "r²SCAN+rVV10 force constants in VASP, 4 runs (101 atoms): 492 to 885 s each on 16 vCPUs (AMD EPYC).", "r²SCAN+rVV10 elastic constants in VASP, 6 runs (101 atoms): 798 to 1,071 s each on 16 vCPUs (AMD EPYC, Intel Xeon).", "HSE06 levels in VASP, 4 runs (101 atoms): 129 to 172 s each on 16 vCPUs (AMD EPYC, Intel Xeon).", "r²SCAN optical spectrum in VASP, 4 runs (101 atoms): 443 to 712 s each on 16 vCPUs (AMD EPYC, Intel Xeon)."]}